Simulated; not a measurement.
{"film": "amorphous In–Hf–Zn oxide (In:Hf:Zn = 3:1:2)", "defect": "one H in an oxygen vacancy", "series": "Single H atoms in oxygen vacancies in amorphous In–Hf–Zn oxide (In:Hf:Zn = 3:1:2), from site to site", "method": "Plane-wave PAW DFT in our DFT code, at the one k-point (¼, ¼, ¼) and at the film's own fixed lattice. r²SCAN found the structures, with the middle of a smooth cutoff at 330 eV in the searches and then at 540 eV. HSE06, DD-PBE0 and HISS are single points at those structures, at 510 eV. DD-PBE0 has 1/ε∞ = 0.251 of exact exchange, by the film's calculated ε∞, and HISS is a double range-separated hybrid. An even number of electrons was relaxed without spin, and then tested for a lower magnetic state in r²SCAN, but in the hybrids only at saddles with a narrow gap. \"HSE06, relaxed\" is no single point, but has each structure converged again in HSE06. At each charge DFT relaxed starting structures about the site, and for a full shell that stayed there a learned potential proposed more. The lowest form at the site was taken, which needn't be the lowest in the cell. Where hops were searched, it then settled, step by step, into any lower minimum that it reaches with its electrons kept, either over less than 0.2 eV or, if that minimum is no hop away, by a way no higher than its lowest hop. Values are for the settled form unless they say otherwise. Only forms with the H on metal were searched, and a hydroxyl beside trapped electrons may lie lower, as one did by 1.1 eV in r²SCAN in a cell of amorphous SnO₂. Further electrons count as the defect's if a metal within 4.2 Å of the H has a good share of them, so their trap may be a new bond beside it. Some starts at −1 moved metals, an O or the H by 1 to 3 Å to make room for one, and how fast such a form arises is unknown. The learned potential followed up only the first round of those starts, and only where that gave a new or lower form. A formation energy has the Fermi level at the conduction edge, counts O from ½O₂ and H from ½H₂ at rest, and has Kumagai and Oba's correction for a charge's images. A level (q/q′) is the Fermi level at which those charges tie. Levels are counted from the same method's conduction edge in the perfect cell, with its atoms at rest, so a negative one is in the gap and a positive one in the band. That edge is at Γ, from a 2×2×2 mesh. Electrons that spread over more than a quarter of the atoms are the band's, and give no value. Atoms' shares and charges, lengths and harmonic wavenumbers are r²SCAN's. A free energy adds the ideal gas and three modes for each atom that comes or goes, and no other change in the film's vibrations or edges. To see whether the glass itself had relaxed, each full shell's form was undone, with any missing O put back in the best of up to 25 holes. A form one hop away wasn't, and may include such a gain. It's the end of one of the lowest few hops, and others may end lower. A metal counts as bonded to O and to H within 2.65 and 2.45 Å for In, 2.75 and 2.45 Å for Hf and 2.5 and 2.25 Å for Zn. A bond to O is broken or made if it passes that by 0.15 Å on both sides. Coordinates are in Å from the O, the vacant site, the H or the middle of two H.", "film's_making": "The film is modelled by 6 cubic and periodic cells of 145 atoms, with no surface and no hydrogen of their own. They're fully oxidised (In at +3, Hf at +4, Zn at +2), so no cation dopes them, and they have no carriers. A learned potential cooled each from a melt, at 30 K/ps from 1,900 to 700 K, at no pressure. Its cations began mixed at random, and cells so small can't show whether they would separate. 1 more of this film's cells was dropped for beginning to crystallise. r²SCAN relaxed the cells to zero pressure, though a cube keeps a shear stress, mostly of 1 to 2 GPa, and aged them: it put a vacancy (neutral, and +2) or a proton at each O, or a hydride beside each metal atom, relaxed, undid that and relaxed again, and kept forms that were over 0.04 eV lower with no O–O or metal–metal bond. A wider search can still find lower ones. A sputtered or ALD film isn't made so, and its structure may differ.", "known_errors": "A random sample of defects was repeated, across some tens of amorphous oxides of In or Sn with various other cations. At the same structures, 34 r²SCAN levels differed in VASP by 0.03 eV, and 70 formation energies by 0.05 (root mean squares; 2 and 4% of the gap). From each method's conduction edge, 136 levels lay on average 0.53 eV higher in r²SCAN than in the RPA with G₀W₀'s edge, and 0.38 higher in HSE06 (20 and 14% of G₀W₀'s gap). DD-PBE0's and HISS's differed from the RPA's by 2 and 4% of it (root mean squares), though their gaps are 19 and 23% wider. None of those was a one-electron level, or that of a hydroxyl's own search. The following tests are of the same methods in amorphous In–Ga–Zn oxides, and not in this film. At 34 sites r²SCAN's search was repeated with twice the effort and another seed. Of their 60 forms, 49 kept their energy within 0.05 eV. Seven came out lower, by up to 0.4 eV (about 30% of r²SCAN's gap), and four higher, by up to 0.75. Forms in five compositions were relaxed again in cells eight times as large, in r²SCAN at the lower cutoff and with no new search. Some bare vacancies then gave their electrons to the band, and fell by 0.4 to 1.5 eV (30% of r²SCAN's gap or more), so the small cell can hold forms that a film wouldn't. They were all three neutral ones whose filled level lay within 0.3 eV of the conduction edge, three of 13 from there to 0.7, and seven of nine at +1 within 0.6, but none of 13 deeper forms. With electrons kept at the defect, 39 levels moved by 0.05 eV (root mean square; 4% of that gap), and 81 formation energies by 0.06, but 20 others, in which more than five atoms move over 0.5 Å, by 0.18 (15%). Those tests were made before starts that rearrange the film were added at −1. With about twice the starts, that form's energy then stayed within 0.05 eV at 11 of 16 sites, fell at two, by up to 0.7 eV (about half of r²SCAN's gap), and rose at three, by up to 0.5. In cells eight times as large, 20 forms with two electrons trapped beside one H were relaxed again too. Five of the nine whose filled level lay over r²SCAN's conduction edge or within 0.3 eV of it gave them to the band, but none of 11 deeper ones. With their electrons kept, their levels moved by 0.05 eV (root mean square; 3% of r²SCAN's gap).", "lab_check": "Nothing that this method gives for defects in this film has been checked against measurements. Against six measured amorphous oxides with Sn or Mg, HSE06's gaps were on average 31% too narrow, and HISS's and DD-PBE0's 12 and 15% off (root mean squares). What follows is of the same method in oxides of In, Ga and Zn alone. We found no measured thermodynamic level or formation energy of this defect in an amorphous film, so those and their trends with composition are unchecked. In crystalline ZnO, r²SCAN makes H on an O site a shallow donor, as is observed. Five of hydrogen's harmonic wavenumbers in crystalline ZnO and In₂O₃ were 5.3% from measured ones in r²SCAN (root mean square, with the stretches' anharmonicity taken out), which just misses our bar of 5%. This defect's two were 8% low and 5% high. HSE06's gap of amorphous InGaZnO₄ is 21% under measured ones, and DD-PBE0's and HISS's are 8 to 9% over.", "cell": {"atoms": "In30 Hf10 Zn20 O85", "side_Å": 12.21, "film's_density_g/cm³": 7.16}, "site": "cell 2, site 99 (In4), an O that was chosen at random, apart from its cell's others", "that_O_in_the_perfect_film": {"its_metals_(and_how_many_O_each_has)": "In at 2.14 Å (5 O), In at 2.17 Å (6 O), In at 2.34 Å (6 O), In at 2.48 Å (6 O)", "electron's_potential_energy_over_the_mean_at_O_eV": -0.26, "atoms_within_3.5_Å_xyz": "O 0.00 0.00 0.00; In 1.20 -1.56 -0.84; In 0.94 1.79 -0.78; In 0.04 0.83 2.19; In -2.25 0.95 -0.44; O -1.01 2.49 -0.99; O 1.74 1.90 1.26; O -1.97 1.56 1.70; O 1.38 -0.91 2.70; O -1.37 -0.78 2.96; O 0.87 -3.16 0.84; O -3.29 -0.67 0.41; O -0.03 -2.96 -1.69; In -0.16 -2.40 2.43; O 1.89 -0.71 -2.77"}, "cell's_gap_eV": {"r²SCAN": 1.65, "HSE06": 2.68, "DD-PBE0": 3.4, "HISS": 3.58, "HSE06, relaxed": 2.74}, "calculated_static_permittivity_in_the_correction": 17.2, "level_(+1/−1)_from_the_conduction_edge_eV": {"r²SCAN": 0.43, "HSE06": 0.18, "DD-PBE0": -0.14, "HISS": -0.19, "HSE06, relaxed": 0.13}, "those_methods_agree_on_it": false, "formation_energy_of_this_site's_vacancy_with_no_H,_before_any_settling_elsewhere,_by_charge_eV": {"+2": {"r²SCAN": 4.17, "HSE06": 4.25, "DD-PBE0": 4.91, "HISS": 5.33, "HSE06, relaxed": 4.31}, "0": {"r²SCAN": 3.49, "HSE06": 3.15, "DD-PBE0": 3.17, "HISS": 3.49, "HSE06, relaxed": 3.14}}, "notes": ["At charge +1, the film doesn't go back once the defect is undone, but in r²SCAN stays 0.10 eV over where it began.", "At charge 0, in r²SCAN, the highest filled level lies over the conduction edge or within 0.6 eV of it, so in a larger cell the band may take its electrons.", "At charge −1, in r²SCAN, the highest filled level lies over the conduction edge or within 0.3 eV of it, so in a larger cell the band may take its electrons."], "note_on_the_runs": "A run of rough relaxations has up to four, with the time of all and the steps of the longest.", "run_times": ["rough r²SCAN relaxations of a search, in our DFT code, 59 runs (145 atoms): 67 to 1,732 s each on 4 vCPUs (AMD EPYC, Intel Xeon).", "relaxations with a learned potential, and not DFT, 3 runs (145 atoms): 3 to 6 s each on one shared H100.", "r²SCAN relaxation and single point, in our DFT code, 5 runs (145 atoms): 276 to 798 s each on 8 vCPUs (AMD EPYC, Intel Xeon).", "single points in HSE06, DD-PBE0, HISS, with the search for lower states, in our DFT code, 4 runs (145 atoms): 43 to 173 s each on one H100.", "HSE06 relaxation and single point, in our DFT code, 4 runs (145 atoms): 23 to 69 s each on one H100.", "r²SCAN force constants by finite differences, in our DFT code, 3 runs (145 atoms): 154 to 229 s each on 8 vCPUs (AMD EPYC, Intel Xeon).", "the molecule O₂ in each method, in our DFT code (2 atoms): 559 s on 8 vCPUs (Intel Xeon).", "the molecule H₂ in each method, in our DFT code (2 atoms): 128 s on 8 vCPUs (AMD EPYC).", "single points in r²SCAN, HSE06, DD-PBE0, HISS, with the search for lower states, in our DFT code (145 atoms): 2,142 s on 32 vCPUs (AMD EPYC).", "single points in HSE06, with the search for lower states, in our DFT code (145 atoms): 621 s on 32 vCPUs (AMD EPYC)."]}